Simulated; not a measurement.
{"formula": "Mo4Zn5", "space_group": "I4/mmm", "property": "plasma frequency and Fermi velocity", "method": {"name": "r²SCAN", "program": "The DFT code and BoltzTraP2 26.3.1", "known_error": "In our tests on 28 metals, its plasma frequencies missed the measured ones by 13% in the median and were mostly too high, most of all in the magnets Fe and FeSn, at 1.7 and 2.6 times the measured."}, "notes": ["BoltzTraP2 interpolated the bands from 383 irreducible k-points. The sums over the Fermi surface are at 300 K, without spin–orbit coupling. The plasma frequency is Drude's, unscreened. All electrons are taken to have one mean free path λ, which isn't calculated. Correlations that make electrons heavier are left out."], "values": {"plasma_frequency_eV": 3.52, "rms_fermi_velocity_1e5_m_per_s": 5.2, "resistivity_times_mean_free_path_1e-16_ohm_m2": 21.6, "lowest_plasma_frequency_eV": 2.9, "highest_plasma_frequency_eV": 4.51, "resistivity_times_mean_free_path_along_best_axis_1e-16_ohm_m2": 13.6, "resistivity_times_mean_free_path_along_worst_axis_1e-16_ohm_m2": 30.7}, "structure": {"cell": {"a": 8.916, "c": 3.313}, "sites": [["Mo", "8i", 0.3317, 0, 0], ["Zn", "2a", 0, 0, 0], ["Zn", "8h", 0.3309, 0.3309, 0]], "relaxed_in": "r²SCAN", "starting_structure": "a calculated one from the Open Quantum Materials Database"}, "ground_state": {"method": "r²SCAN", "program": "dft", "energy_above_hull_meV_per_atom": 99, "magnetic_order": "none"}, "notes_on_the_results": {"notes": ["The plasma frequency is 2.90 eV in the ab plane and 4.51 along c, with a root mean square of 3.52. On their own k-mesh, these sums have 0.26 states per eV and atom at the Fermi level.", "The resistivity times λ is 30.7 × 10⁻¹⁶ Ω m² in the ab plane and 13.6 along c, with a harmonic mean of 21.6."]}, "run_times": {"this_property": ["r²SCAN single point with band energies (9 atoms, 375 k-points, bands at 78 k-points): 12 s on 4 vCPUs (AMD EPYC).", "r²SCAN single point with band energies, 4 runs (9 atoms, 375 k-points): from 10 s (bands at 159 k-points) to 16 s (bands at 320 k-points) on 16 vCPUs (Intel Xeon), summing to 55 s.", "BoltzTraP2, band interpolation and Boltzmann transport, 3 runs (9 atoms, 6 bands): from 6 s (78 irreducible k-points) to 9 s (383 irreducible k-points) on 4 vCPUs (AMD EPYC), summing to 21 s.", "Together these used 17 vCPU-minutes."]}}